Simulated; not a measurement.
{"formula": "V5Fe6Zn", "space_group": "Immm", "property": "Bader charges", "method": {"name": "r²SCAN, with Bader's analysis of the density", "program": "our DFT code", "known_error": "In our tests on over 100 crystals, our DFT code's and VASP's mean charges of an element differed by 0.01 e in the median, and by about 0.3 e at most, in perchlorates, where our DFT code's match a calculation with all the electrons."}, "notes": ["Sites are numbered by element in the order of the structure's list, and are given only where an element's atoms differ by 0.05 e or more.", "A Bader charge is not an oxidation state: in a salt it's usually smaller, and in an alloy it also counts how the atoms share the space.", "Our own script averages the atoms' charges, and gives any maximum of the density on a bond between two like atoms of a non-metal or metalloid to those atoms.", "Electrons between the atoms, as in an electride, count as an atom's unless the density has a maximum there.", "The remaining notes are on the crystal's structure and ground state.", "r²SCAN puts the magnetic metals Cr, Fe and Co too low in energy beside many of their compounds, so one that has been made can seem unstable, most of all where that element is among its competing phases.", "r²SCAN can give a metal moments that are too large, or that the real one lacks, and can choose the wrong order."], "structure": {"cell": {"a": 4.149, "b": 5.888, "c": 12.461}, "sites": [["V", "2a", 0, 0, 0], ["V", "4i", 0, 0, 0.3388], ["V", "4j", 0.5, 0, 0.1682], ["Fe", "4h", 0, 0.2618, 0.5], ["Fe", "8l", 0, 0.2461, 0.1696], ["Zn", "2d", 0.5, 0, 0.5]], "relaxed_in": "r²SCAN", "starting_structure": "a calculated one from the Alexandria database"}, "values": {"mean_charges_e": {"V": 0.81, "Fe": -0.64, "Zn": -0.24}, "charges_of_unlike_sites_e": {"Fe1": -0.59, "Fe2": -0.66}, "mean_basin_volumes_Å3": {"V": 10.7, "Fe": 14.3, "Zn": 13.2}}, "ground_state": {"method": "r²SCAN", "program": "our DFT code", "energy_above_hull_meV_per_atom": 83, "magnetic_order": "ferrimagnetic"}, "run_times": {"this_property": ["Our DFT code, r²SCAN single point with Bader charges (12 atoms, 560 k-points, spin-polarised): 50 s on 16 vCPUs (AMD EPYC)."]}}